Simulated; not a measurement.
{"material": "amorphous In₆₈Al₂₀Si₆Sn₆ oxide", "nominal_atomic_percent": {"Al": 7.81, "In": 26.56, "O": 60.94, "Si": 2.34, "Sn": 2.34}, "how_its_cells_were_made": "The learned potential PET-MAD-S 1.6 cooled 6 melts of about 99 atoms (starting temperature 3200 to 3500 K) at 69 to 78 K/ps, with its pressure corrected to DFT's, to 45% of their starting temperature, and then to 300 K in a few ps. VASP, in r²SCAN+rVV10 without spin, then relaxed each glass's atoms and volume at 0 K. Springs kept the hot anions from pairing. So fast a quench leaves more disorder than a real glass has, and the composition may really crystallise or unmix.", "cell": "Number 4 of 6. One cell's values scatter about the glass's.", "atoms_in_the_cell": {"Al": 8, "In": 26, "O": 59, "Si": 2, "Sn": 2}, "structure": {"method": "A learned potential's quench, last relaxed in r²SCAN+rVV10 by our DFT code.", "cubic_cell_side_angstrom": 10.685, "positions_angstrom": {"Al": [[6.89, 8.58, 6.25], [7.76, 9.32, 8.94], [4.39, 3.94, 6.83], [2.1, 5.99, 8.25], [4.93, 3.78, 3.52], [0.38, 4.4, 6.42], [8.15, 6.72, 0.18], [5.61, 9.9, 0.95]], "In": [[10.67, 1.95, 1.64], [4.17, 2.11, 0.96], [10.16, 10.68, 7.89], [2.21, 2.91, 8.89], [2.14, 1.12, 6.35], [10.02, 4.38, 9.77], [5.33, 6.63, 1.88], [8.56, 10.34, 0.9], [0.41, 8.48, 1.74], [5.03, 4.75, 9.7], [7.39, 3.56, 1.83], [4.95, 0.12, 8.41], [2.13, 4.73, 1.07], [10.17, 10.07, 4.49], [1.74, 0.13, 10.32], [5.73, 0.46, 3.71], [7.41, 1.93, 9.67], [2.63, 10.53, 2.84], [3.18, 7.69, 10.49], [1.69, 6.92, 4.17], [9.23, 2.68, 4.86], [10.56, 7.66, 9.31], [9.97, 5.42, 2.6], [7.79, 8.22, 3.37], [2.07, 3.36, 4.12], [9.5, 7.07, 6.21]], "O": [[3.09, 7.82, 5.59], [1.5, 6.25, 9.95], [0.76, 10.03, 6.21], [10.06, 1.23, 3.58], [0.87, 7.08, 7.23], [0.69, 3.77, 2.55], [10.13, 6.9, 4.18], [4.24, 3.99, 5.1], [3.88, 7.19, 3.33], [3.38, 3.59, 10.4], [6.52, 1.37, 7.74], [6.82, 9.91, 2.3], [0.95, 4.49, 8.07], [5.98, 4.9, 2.74], [4.17, 9.76, 4.13], [6.77, 5.93, 9.8], [3.51, 2.45, 7.26], [1.09, 9.32, 8.91], [9.9, 7.3, 0.58], [6.52, 10.54, 5.56], [8.82, 4.96, 0.82], [3.46, 3.7, 2.51], [8.47, 8.78, 5.27], [9.37, 4.92, 6.44], [8.91, 0.79, 6.38], [9.17, 6.14, 9.05], [4.49, 0.26, 1.83], [1.26, 9.08, 3.61], [7.85, 8.53, 10.47], [8.63, 0.19, 9.31], [6.02, 3.1, 0.13], [9.37, 9.32, 2.65], [5.77, 2.33, 2.93], [9.21, 8.71, 7.95], [10.61, 10.59, 0.69], [3.95, 5.89, 0.52], [2.06, 1.33, 1.46], [1.5, 5.11, 5.22], [8.46, 3.49, 8.73], [3.59, 0.92, 9.79], [0.51, 2.76, 5.77], [7.22, 2.39, 5.35], [2.63, 1.37, 4.36], [3.44, 10.26, 7.09], [7.46, 6.87, 6.78], [8.52, 1.86, 0.97], [1.26, 6.39, 2.18], [5.92, 4.24, 7.7], [2.23, 9.14, 0.92], [6.4, 9.22, 7.84], [0.75, 3.22, 10.62], [3.51, 4.97, 8.01], [4.99, 8.33, 0.64], [1.08, 1.26, 8.34], [8.69, 4.01, 3.41], [6.23, 0.08, 10.24], [7.41, 6.93, 1.89], [5.87, 7.98, 4.9], [3.2, 7.54, 8.42]], "Si": [[7.28, 1.12, 6.32], [4.3, 8.2, 4.53]], "Sn": [[2.17, 8.75, 7.19], [7.64, 5.23, 7.95]]}}, "density": {"method": "The volume that VASP's r²SCAN+rVV10 gave after the learned potential's quench.", "known_error": "It was 4% from the measured density (root mean square) in 45 oxide glasses and dense films.", "g_per_cm3": 6.04}, "thermal_conductivity": {"method": "Calculated by the harmonic theory of Allen and Feldman, in r²SCAN+rVV10 without spin, by our plane-wave PAW DFT code. That relaxed the cell's atoms again at its volume, to 0.003 eV/Å, and found its force constants by perturbation theory, at 500 eV and Γ. They were interpolated to 4×4×4 wavevectors, with the long-ranged forces of the Born charges. A mode's diffusivity sums its couplings to the others by the heat flux, and we gave that sum's delta function a Gaussian's standard deviation of 1.2 meV, which is four spacings of the lower half of the modes. The modes have Bose–Einstein statistics, and the structure is frozen at every temperature. Anharmonicity, the long free paths of sound waves, any electrons' heat and a film's interfaces are left out.", "known_error": "It usually reads low, and it failed its check on films. For about 55 bulk oxide glasses at room temperature, it gave a median 0.8 of the measured value, and 0.65 to 1.1 for eight in ten. About a quarter of those were measured as diffusivities, which we multiplied by our own heat capacities. For 19 oxide and nitride films the median was 0.8 too, but that range was 0.5 to 1.6, and it predicted the changes between one laboratory's films no better than assuming none. In–Zn and In–Ga–Zn oxides read 0.45 to 0.75, and no oxide of Hf or Zr could be checked. Other temperatures are nearly unchecked, and the cold values can be much lower still, as Si₃N₄'s was at 100 K.", "cautions": ["Some of these results are doubtful; see the notes after them."], "at_300_k_w_per_m_k": 0.779, "along_x_y_and_z_at_300_k_w_per_m_k": [0.807, 0.737, 0.795], "by_temperature_w_per_m_k": {"100 K": 0.413, "150 K": 0.558, "200 K": 0.66, "250 K": 0.731, "300 K": 0.779, "400 K": 0.839, "500 K": 0.871, "600 K": 0.89}, "notes_on_the_results": {"cautions": ["In this cell, the Bragg reflections are near or over our limit for a glass, so there may be some crystalline order."]}}, "dielectric_response": {"method": "Perturbation theory in r²SCAN+rVV10 by our DFT code, on a shifted 2×2×2 mesh, with the ions' part from the harmonic modes at Γ. One soft mode can dominate that part in a cell.", "known_error": "These weren't themselves checked against measurements. In 356 oxide cells both constants were a median 2% above those of a method in VASP, whose static constant erred by about 25% against measured oxides. That one was 1.6 to 1.8 times too high for five of nine films with much La or Zr, and only 0.4 to 0.6 of the four highest measured constants, those of Nb₂O₅, SrTa₂O₆, LaLuO₃ and a bismuth borate.", "electronic_dielectric_constant": 3.95, "static_dielectric_constant": 14.5, "mean_born_charges_e": {"Al": 2.84, "In": 3.25, "O": -2.06, "Si": 3.25, "Sn": 4.05}}, "run_times": ["r²SCAN+rVV10 relaxation, perturbation theory with a field and Allen–Feldman sums in our DFT code (97 atoms): 585 s on 16 vCPUs (AMD EPYC)."]}